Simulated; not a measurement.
{"formula": "SrSn(AsO4)2", "space_group": "P-3", "property": "effective masses", "method": {"name": "r²SCAN without spin–orbit coupling or phonons, as the bare bands' conductivity masses, averaged over each edge's carriers at 300 K", "program": "The DFT code and BoltzTraP2 26.3.1", "known_error": "We have no test on bands as narrow as its holes', whose masses depend strongly on the functional, and whose real carriers often hop as small polarons, while in our tests the electrons' masses of 12 semiconductors were 8% off HSE06's."}, "notes": ["A carrier's mass is the harmonic mean over directions.", "The distance to the next band is the least at one k-point, among the states within 0.1 eV of the edge.", "Coordinates of k are in the reciprocal axes of the conventional cell.", "The remaining notes are on the crystal's structure and ground state.", "The gap in r²SCAN is typically 20 to 30% too narrow, by our tests."], "structure": {"cell": {"a": 5.056, "c": 7.493}, "sites": [["Sr", "1a", 0, 0, 0], ["Sn", "1b", 0, 0, 0.5], ["As", "2d", "1/3", "2/3", 0.2568], ["O", "2d", "1/3", "2/3", 0.0361], ["O", "6g", 0.0376, 0.3284, 0.3271]], "relaxed_in": "r²SCAN", "starting_structure": "a calculated one from the Alexandria database"}, "values": {"electron_mass_mₑ": 0.45, "electron_masses_by_direction_mₑ": {"in the ab plane": 0.45, "along c": 0.46}, "electron_density_of_states_mass_mₑ": 0.44, "effective_density_of_conduction_states_at_300_K_per_cm3": 7.4e+18, "conduction_bottom_at": "Γ", "distance_to_the_next_conduction_band_eV": 2.31, "hole_mass_mₑ": 4.6, "hole_masses_by_direction_mₑ": {"in the ab plane": 4.8, "along c": 4.2}, "hole_density_of_states_mass_mₑ": 7.0, "effective_density_of_valence_states_at_300_K_per_cm3": 4.6e+20, "valence_top_at": "near k = (0.33, 0.33, 0.18)", "distance_to_the_next_valence_band_eV": 0.0}, "ground_state": {"method": "r²SCAN", "program": "dft", "energy_above_hull_meV_per_atom": 56, "magnetic_order": "none"}, "run_times": {"this_property": ["r²SCAN single point with band energies, 3 runs (12 atoms, 75 k-points): from 7 s (bands at 1 k-point) to 19 s (bands at 68 k-points) on 4 vCPUs, summing to 37 s.", "r²SCAN single point with band energies, 3 runs (12 atoms, 75 k-points): from 10 s (bands at 320 k-points) to 11 s (bands at 295 k-points) on 16 vCPUs (AMD EPYC), summing to 31 s.", "BoltzTraP2, band interpolation and Boltzmann transport (12 atoms, 4 bands, 369 irreducible k-points): 9 s on 4 vCPUs (AMD EPYC).", "Together these used 11 vCPU-minutes."]}}